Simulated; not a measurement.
{"formula": "Cu2GaBS4", "space_group": "I-4", "property": "point defect", "of": {"defect": "S vacancy"}, "method": {"name": "DD-RSH-CAM supercell at one k-point, with the atoms held where r²SCAN left them after a search in PBEsol, and corrected for its size", "program": "VASP 6.6.1, with our DFT code for the band gap and the permittivities, and pydefect 0.10.1 for the correction", "known_error": "Seven anion vacancies' levels were 0.2 eV from measured ones on average."}, "notes": ["Charges from +2 to −4 were calculated, in a supercell of 48 atoms whose images lie 9.5 Å apart. There, at one mean-value k-point, away from Γ, VASP relaxed 20 defect structures with PBEsol, and then, with r²SCAN, the best at each charge that the defect held. A relaxation stops, often at its first step in the second functional, once it is predicted to gain under 4 meV more in the first or 8 meV in the second, and that gain is counted. One that runs out of steps may have up to 50 meV left. The size correction (after Kumagai and Oba) uses a static permittivity of 9.4 to 9.7 by axis.", "The remaining notes are on the crystal's structure and ground state.", "r²SCAN puts Cu's and Ag's filled d levels too high, so such a compound's gap is typically 0.6 to 1.1 eV too narrow, and can close."], "caution": "Some of these results are doubtful; see the notes after them.", "values": {"host_band_gap_eV": 3.54, "stable_charges": [2, 0, -1, -2], "further_charges_may_be_stable": true, "transition_levels": [{"charges": "+2/0", "above_valence_band_eV": 0.73, "below_conduction_band_eV": 2.81}, {"charges": "0/-1", "above_valence_band_eV": 2.39, "below_conduction_band_eV": 1.15}, {"charges": "-1/-2", "above_valence_band_eV": 2.64, "below_conduction_band_eV": 0.9}]}, "structure": {"cell": {"a": 5.138, "c": 9.851}, "sites": [["Cu", "2a", 0, 0, 0], ["Cu", "2c", 0, 0.5, 0.25], ["Ga", "2b", 0, 0, 0.5], ["B", "2d", 0, 0.5, 0.75], ["S", "8g", 0.2185, 0.2778, 0.8627]], "relaxed_in": "r²SCAN", "starting_structure": "a calculated one from the Open Quantum Materials Database"}, "ground_state": {"method": "r²SCAN", "program": "our DFT code", "energy_above_hull_meV_per_atom": 9, "magnetic_order": "none"}, "notes_on_the_results": {"notes": ["VASP then ran DD-RSH-CAM on seven of the defect's structures and on the perfect cell, with the atoms held. Those are the states that were stable in r²SCAN or might become so, and the hybrid hasn't tested any other charge. The valence-band top is the perfect cell's highest level, moved by r²SCAN's step from its k-point to the true top, and the gap of 3.5 eV is DD-RSH-CAM's by our DFT code. DD-RSH-CAM's share of exact exchange falls from 100% at short range to 13% at long range, which is the inverse of the crystal's electronic permittivity, and is half way between at 0.4 Å. In our tests DD-RSH-CAM gives Cu₂O its measured gap, but makes those of CuCl, CuBr and CuI 0.5 to 0.8 eV too wide.", "The study in r²SCAN has these doubts. A charge more negative than −2 would be unusual for this defect, and isn't counted. Whether a charge more negative than −2 is stable isn't known, since that turns on an energy that this method can't give. The hybrid ran only on its structures, so a level beside a charge of −4 isn't settled here either.", "As the Fermi level rises through the gap, the defect's charge seems to go from +2 to 0, then −1, then −2, then −4. (+2/0) lies 0.73 eV above the valence-band top and 2.81 eV below the conduction-band bottom. It takes more than one electron at once (negative U), and there the charge +1 lies 1.14 eV higher. (0/−1) lies 2.39 eV above the valence-band top and 1.15 eV below the conduction-band bottom. (−1/−2) lies 2.64 eV above the valence-band top and 0.90 eV below the conduction-band bottom. (−2/−4) isn't settled, and came out 3.49 eV above the valence-band top and 0.05 eV below the conduction-band bottom. It takes more than one electron at once (negative U), and there the charge −3 lies 0.12 eV higher.", "Counting from the valence-band top, the study from r²SCAN's energies, in HSE06's gap of 3.1 eV, has (+2/0) at 0.42 eV; (0/−1) at 1.84 eV; (−1/−2) at 2.21 eV; (−2/−4) at 3.01 eV. That puts (+2/0) 2.66 eV, (0/−1) 1.24 eV, (−1/−2) 0.87 eV and (−2/−4) 0.07 eV below HSE06's conduction-band bottom. Not all of that study's levels are settled.", "At a charge of +2, its nearest B (at first 1.95 Å away) moves about 0.55 Å outwards, its 2 nearest Cu (at first 2.26 to 2.32 Å away) move about 0.5 Å outwards, and its nearest Ga (at first 2.29 Å away) moves about 0.85 Å outwards. At a charge of 0, its nearest B (at first 1.95 Å away) moves about 0.55 Å outwards, its 2 nearest Cu (at first 2.26 to 2.32 Å away) move about 0.45 Å inwards, and its nearest Ga (at first 2.29 Å away) moves about 0.6 Å inwards. At a charge of −1, with one unpaired electron and 50% of the atoms' spin on one B and one Cu, one Cu atom nearby moves 1.7 Å towards the site, and then has 1 B at 2.09 Å, 1 Cu at 2.44 Å and 1 Ga at 2.44 Å. At a charge of −2, one Cu atom nearby moves 1.7 Å towards the site, and then has 1 B at 2.01 Å, 1 Ga at 2.41 Å and 1 Cu at 2.46 Å. At a charge of −4, one Ga atom nearby moves 1.8 Å, into the empty site, and then has 1 B at 2.12 Å and 2 Cu at 2.38 Å.", "At a charge of −1, DD-RSH-CAM leaves a force of 0.7 eV/Å, net of any in the perfect cell, on an atom, so that state might gain up to some tenths of an eV by relaxing.", "That near the conduction-band bottom, and at so high a charge, (−2/−4) may not lie in the gap at all, given the error of the correction for the cell's size. At a charge of −4 the defect has more electrons than its kind usually holds. The extra electrons may be trapped on the host's atoms beside it, and no run shows whether they would be lower if trapped far away.", "At a charge of −4 it has in effect become Ga on S's site beside a vacancy of Ga. No barrier to that change was calculated, so a plain vacancy may persist, with other levels. Only the nearest neighbours are listed, so longer bonds may be left out."]}, "run_times": {"this_property": ["Our DFT code, r²SCAN DFPT permittivity and Born charges with their ground state (8 atoms, 128 k-points, further k-points of its own for the field's response): 11 s on 16 vCPUs (AMD EPYC).", "Our DFT code, RPA@r²SCAN dielectric matrix at one q-point with its ground state (8 atoms, 9 k-points, 1,167 empty bands, 150 eV screening cutoff): 26 s on 16 vCPUs (AMD EPYC).", "Our DFT code, DD-RSH-CAM single point (8 atoms, 75 k-points): 32 s on 16 vCPUs (AMD EPYC).", "Our DFT code, DD-RSH-CAM's screened stand-in single point with band energies (8 atoms, 75 k-points, bands at 5 k-points): 57 s on 16 vCPUs (AMD EPYC).", "Our DFT code, r²SCAN single point (8 atoms, 75 k-points): 9 s on 4 vCPUs (AMD EPYC).", "Our DFT code, HSE06 single point with band energies (8 atoms, 75 k-points, bands at 5 k-points): 46 s on 16 vCPUs (AMD EPYC).", "Our DFT code, r²SCAN single point with band energies (8 atoms, 128 k-points, bands at 4 k-points): 9 s on 4 vCPUs (AMD EPYC).", "Our DFT code, r²SCAN DFPT Γ-point phonons, permittivity and Born charges with their ground state (8 atoms, 128 k-points, further k-points of its own for the field's response): 21 s on 16 vCPUs (AMD EPYC).", "pydefect, finite-size charge corrections, 28 runs: 2 to 3 s each on 4 vCPUs, summing to 71 s.", "Its runs, timed or not, include those on the perfect crystal, and the semilocal search for the defect's structures."]}}